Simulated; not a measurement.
{"formula": "Mn3CoRh2As3", "space_group": "Amm2", "property": "magnetocrystalline anisotropy and orbital moments", "method": {"name": "r²SCAN with spin–orbit coupling, in the projected form, by second variation, summed by tetrahedra, without the spins' canting", "program": "dft", "known_error": "On 20 ferromagnetic metals in our tests, given their measured structures and orders, it had the measured easy direction for 16 and the anisotropy constant within a factor of two for 10, but another order can reverse its sign. r²SCAN has no unique form for spins that can tilt. On 60 random magnets with small cells, in the DFT code but with smearing, older PAW data and coarser k-meshes, the spin–orbit part in its multicollinear form, which we trust less, differed from the projected form's by a median of 21%, and had the other sign for 6."}, "notes": ["The anisotropy field is 2K/M, the magnetic hardness is √(K/μ₀M²), and the bound on the energy product is for a coercivity as large as that field.", "The anisotropy is for 0 K, and includes the dipolar energy. We haven't tested the orbital moments against measurements.", "The remaining notes are on the crystal's structure and ground state.", "r²SCAN puts the magnetic metals Cr, Fe and Co too low in energy beside many of their compounds, so one that has been made can seem unstable, most of all where that element is among its competing phases.", "r²SCAN can give a metal moments that are too large, or that the real one lacks, and can choose the wrong order.", "r²SCAN's large moments on Mn made several metals' volumes over 5% too large in our tests."], "values": {"anisotropy_constant_MJ_per_m3": 1.04, "anisotropy_energy_meV_per_magnetic_atom": 0.21, "easy_axis": "a", "hard_axis": "c", "direction_is_clear_of_the_k_point_error": true, "anisotropy_field_T": 2.8, "magnetic_hardness_parameter": 1.23, "bound_on_the_energy_product_kJ_per_m3": 172, "spin_magnetisation_T": 0.93, "orbital_moments_μB": {"spins along a": {"Mn1": 0.016, "Mn2": 0.018, "Co": 0.049, "Rh": 0.005, "As2": 0.003}, "spins along b": {"Mn1": 0.014, "Mn2": 0.015, "Co": 0.045, "Rh": 0.008, "As2": 0.005}}}, "structure": {"cell": {"a": 3.68, "b": 11.144, "c": 6.345}, "sites": [["Mn", "2a", 0, 0, 0], ["Mn", "4d", 0, 0.2072, 0.3947], ["Co", "2b", 0.5, 0, 0.3356], ["Rh", "4e", 0.5, 0.1292, 0.7241], ["As", "2a", 0, 0, 0.572], ["As", "4e", 0.5, 0.1621, 0.1051]], "relaxed_in": "r²SCAN", "starting_structure": "a calculated one from the Materials Project"}, "ground_state": {"method": "r²SCAN", "program": "dft", "energy_above_hull_meV_per_atom": 15, "magnetic_order": "ferrimagnetic"}, "notes_on_the_results": {"notes": ["In the calculated order, spins are opposed in all of the Co–Mn1 pairs at 2.81 Å and in all of the Co–Mn2 pairs at 2.98 Å. An element's sites are numbered as they come in the structure. The real crystal's pattern can be another.", "Spin–orbit coupling is added to the collinear state by second variation. In r²SCAN the spin moments within atomic spheres are Mn1 3.91, Mn2 3.82, Co −0.97, Rh −0.06, As1 −0.06, As2 −0.08 μB. The magnetic atoms are taken to be those of Mn1, Mn2 and Co.", "The easiest direction is a. Spins along b cost 0.211 meV per magnetic atom more, and along c, the hardest, 0.285. The barrier between the first two is K = 1.04 MJ/m³, to within about 0.16 from the k-points and how they are summed.", "In meV per magnetic atom, the energy along b less that along a is made of +0.187 from spin–orbit coupling in second variation with smearing, +0.033 from removing the smearing and −0.010 from the dipolar fields between the atoms (without a sample's shape). Half the change in each element's spin–orbit energy is Mn +0.037, Co +0.014, Rh +0.200, As −0.068. That splits what two elements cause together equally between them, and would add up to the first part if second order were exact.", "Orbital moments are means over a site's atoms, projected on orthogonalised (Löwdin) atomic orbitals, in second variation, and positive where parallel to the atom's spin.", "The dipolar part is summed over the spin density of the run without spin–orbit coupling. It leaves out each atom's field on itself, taking an atom to be all the points that lie nearest to it.", "In its projected form, r²SCAN sees the spin density only along the direction that is being tested, so a tilt of the spins away from that direction has no exchange field. Symmetry lets the spins cant when they lie along some of these directions. The projected form leaves out the energy of that canting, which can exceed the whole anisotropy, and reverse its sign.", "The finest k-mesh has 8,100 points. The directions' energies are summed on it by tetrahedra, which have no smearing but converge more slowly with the k-mesh. The density, the spin and orbital moments and the elements' shares have a Gaussian smearing of 0.1 eV. The PAW data and the cutoff, of 561 eV, are the defaults of the DFT code."]}, "run_times": {"this_property": ["r²SCAN single point (9 atoms, 300 k-points, spin-polarised): 84 s on 4 vCPUs (Intel Xeon).", "NumPy and SciPy, dipolar sum over the spin density: 8 s on 4 vCPUs (Intel Xeon).", "r²SCAN single point with force-theorem magnetic anisotropy, continued from the converged state, 2 runs (9 atoms, 300 k-points, spin-polarised): 7.5 min (2,400-point k-mesh for the non-self-consistent bands) and 23 min (8,100-point k-mesh for the non-self-consistent bands) on 4 vCPUs (Intel Xeon).", "Together these used 2.2 vCPU-hours."]}}